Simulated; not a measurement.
{"formula": "ScCu2Al", "space_group": "Fm-3m", "property": "Bader charges", "method": {"name": "r²SCAN, with Bader's analysis of the density", "program": "our DFT code", "known_error": "In our tests on over 100 crystals, our DFT code's and VASP's mean charges of an element differed by 0.01 e in the median, and by about 0.3 e at most, in perchlorates, where our DFT code's match a calculation with all the electrons."}, "notes": ["A Bader charge is not an oxidation state: in a salt it's usually smaller, and in an alloy it also counts how the atoms share the space.", "Our own script averages the atoms' charges, and gives any maximum of the density on a bond between two like atoms of a non-metal or metalloid to those atoms.", "Electrons between the atoms, as in an electride, count as an atom's unless the density has a maximum there."], "structure": {"cell": {"a": 6.159}, "sites": [["Sc", "4a", 0, 0, 0], ["Cu", "8c", 0.25, 0.25, 0.25], ["Al", "4b", 0.5, 0.5, 0.5]], "relaxed_in": "r²SCAN", "starting_structure": "a calculated one from the Materials Project"}, "values": {"mean_charges_e": {"Sc": 1.5, "Cu": -1.15, "Al": 0.81}, "mean_basin_volumes_Å3": {"Sc": 10.4, "Cu": 18.1, "Al": 11.9}}, "ground_state": {"method": "r²SCAN", "program": "our DFT code", "energy_above_hull_meV_per_atom": 0, "magnetic_order": "none"}, "run_times": {"this_property": ["Our DFT code, r²SCAN single point with Bader charges (4 atoms, 15×15×15 k-mesh): 10 s on 4 vCPUs (Intel Xeon)."]}}